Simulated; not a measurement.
{"formula": "Ba3Sr5Cu6Co2O24", "space_group": "Cm", "property": "band gap", "method": {"name": "HSE06, without phonons or spin–orbit coupling", "program": "dft", "known_error": "In our tests HSE06 left no gap in two magnets that are measured to have one of about 1 eV or more."}, "notes": ["The calculation keeps the crystal's symmetry, so it could miss a gap that needs orbitals or charges to order, or atoms to pair.", "The remaining notes are on the crystal's structure and ground state.", "Without a U, r²SCAN can turn an insulating oxide or halide with moments into a metal.", "r²SCAN can give a metal moments that are too large, or that the real one lacks, and can choose the wrong order."], "caution": "Some of these results are doubtful; see the notes after them.", "structure": {"cell": {"a": 15.457, "b": 15.516, "c": 11.003, "beta": 134.5}, "sites": [["Ba", "2a", 0, 0, 0], ["Ba", "2a", 0.4952, 0, 0.9856], ["Ba", "4b", 0.2448, 0.2519, 0.9911], ["Ba", "4b", 0.4956, 0.2512, 0.9916], ["Sr", "2a", 0.2399, 0, 0.9931], ["Sr", "2a", 0.2466, 0, 0.4816], ["Sr", "2a", 0.4851, 0, 0.4831], ["Sr", "2a", 0.748, 0, 0.4839], ["Sr", "2a", 0.7524, 0, 0.0043], ["Sr", "2a", 0.9843, 0, 0.4821], ["Sr", "4b", 0.2462, 0.2508, 0.4844], ["Sr", "4b", 0.486, 0.2502, 0.4823], ["Cu", "4b", 0.2443, 0.3754, 0.2407], ["Cu", "4b", 0.2461, 0.1254, 0.2411], ["Cu", "4b", 0.4935, 0.1244, 0.7375], ["Cu", "4b", 0.4946, 0.3754, 0.7377], ["Cu", "4b", 0.4977, 0.1222, 0.2472], ["Cu", "4b", 0.4988, 0.3749, 0.2491], ["Co", "4b", 0.2337, 0.3786, 0.7187], ["Co", "4b", 0.2353, 0.1176, 0.724], ["O", "2a", 0.005, 0, 0.2636], ["O", "2a", 0.2255, 0, 0.7034], ["O", "2a", 0.2506, 0, 0.2465], ["O", "2a", 0.48, 0, 0.2208], ["O", "2a", 0.4815, 0, 0.7234], ["O", "2a", 0.7487, 0, 0.2446], ["O", "2a", 0.7511, 0, 0.7503], ["O", "2a", 0.9999, 0, 0.7337], ["O", "4b", 0.0004, 0.2579, 0.2529], ["O", "4b", 0.1124, 0.1301, 0.7174], ["O", "4b", 0.1186, 0.3777, 0.244], ["O", "4b", 0.1197, 0.3874, 0.4937], ["O", "4b", 0.1207, 0.378, 0.9868], ["O", "4b", 0.1218, 0.1232, 0.988], ["O", "4b", 0.1221, 0.1335, 0.4963], ["O", "4b", 0.1302, 0.1262, 0.2578], ["O", "4b", 0.1308, 0.3877, 0.7466], ["O", "4b", 0.2382, 0.2669, 0.7305], ["O", "4b", 0.2494, 0.2505, 0.2492], ["O", "4b", 0.3437, 0.1211, 0.9451], ["O", "4b", 0.3533, 0.1303, 0.721], ["O", "4b", 0.3619, 0.3819, 0.7372], ["O", "4b", 0.3649, 0.3759, 0.4895], ["O", "4b", 0.37, 0.1208, 0.2368], ["O", "4b", 0.3759, 0.1254, 0.491], ["O", "4b", 0.3757, 0.3758, 0.2548], ["O", "4b", 0.3805, 0.3784, 0.0169], ["O", "4b", 0.4889, 0.249, 0.7276]], "relaxed_in": "r²SCAN", "starting_structure": "a calculated one from the Materials Project"}, "values": {"band_gap_eV": 0.0}, "ground_state": {"method": "r²SCAN", "program": "dft", "energy_above_hull_meV_per_atom": 142, "band_gap_eV": 0.0, "magnetic_order": "ferrimagnetic"}, "notes_on_the_results": {"notes": ["Neither spin has a gap at the Fermi level in HSE06.", "The moments change markedly in HSE06: one on Cu is 0.81 μB, against 0.01 μB in r²SCAN.", "The remaining notes are on the crystal's structure and ground state.", "The crystal's relaxation began in space group Pm with 40 atoms in the primitive cell, and didn't keep that symmetry.", "Against the structure on which the magnetic orders were first compared, the lowest one's relaxation strains the crystal by up to 1.4% and shifts atoms by up to 0.32 Å."]}, "run_times": {"this_property": ["HSE06 single point with band energies, 2 runs (80 atoms, 8 k-points, bands at 3 k-points, spin-polarised): 4.8 to 5.4 min each on 32 vCPUs (AMD EPYC).", "PBEsol+U single point, 7 runs (80 atoms, 4 k-points, spin-polarised): 1.7 to 2.9 min each on 4 vCPUs (Intel Xeon), summing to 17 min.", "PBEsol+U search for the lowest filling of the orbitals (80 atoms, 4 k-points, spin-polarised, light settings): 17 min on 16 vCPUs (Intel Xeon).", "Together these used 11 vCPU-hours."]}}